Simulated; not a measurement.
{"what": "The passage of one Mo atom through monolayer 1H-MoSe₂ with one Se vacancy in the upper face.", "series": ["Metals through monolayer 1H-MoSe₂ with one Se vacancy in the upper face (the metal changes)", "Mo through openings in monolayer 1H-MoSe₂ (the opening changes)", "Mo through sheets with one chalcogen vacancy in the upper face (the sheet changes)"], "method": "Plane-wave PAW DFT in our DFT code, with a smooth cutoff about 450 eV, Gaussian smearing of 0.01 eV, a dipole correction and a search for lower electronic states at each minimum and top. Structures, and every value that names no other method, are from r²SCAN+rVV10 on Γ alone, at its own lattice constant. The values of HSE06+rVV10, rev-vdW-DF2, RPBE are single points at those structures, and not their own minima or saddles. HSE06's rVV10 has our DFT code's own fitted damping. RPBE has no dispersion. Each value under energies includes the change that r²SCAN+rVV10 gave on a Γ-centred 3×3 k-mesh. The periodic cell is neutral, with one guest, and the sheet free-standing, with no substrate, metal film or field. Energies are static, with no zero-point or thermal terms, and with collinear spin and no spin–orbit coupling.", "search": "The learned potential PET-MAD-S 1.6 proposed the structures: it dropped the atom on up to ten spots of each face (or of one, where they're alike) and put it at 16 random places in the sheet, all within 2.5 Å of the defect's middle, and relaxed 14 ways through, of which 1 had its minima relaxed in DFT. The minima and tops given here were then relaxed in r²SCAN+rVV10, with every atom free and the cell fixed, the tops by a climbing elastic band. The atom was also dropped into the widest channel in r²SCAN+rVV10 itself. The path is the lowest over all those hops, which may be joined through copies by symmetry. Hops that looked far lower than the highest weren't climbed. No path was tried on which the atom stays behind in place of one of the sheet's, so a lower route may exist. The landings and the path were chosen on the coarser k-mesh. In choosing the deepest minimum, one more within 0.15 eV of the lowest was also compared on the finer one.", "lab_check": "The barriers are unchecked, as we found no measured one for a metal's passage through a known opening. Against related measurements, mostly on supported sheets or bulk crystals, r²SCAN+rVV10 missed two of our marks. Taking a top under the free atom's energy plus 0.3 eV as passable, it gave 4 of 5 reported outcomes (3 of them inferred with DFT's help), but not the only one that was blocked, Au at bilayer silica. For K on graphene it gave a binding 46% (0.46 eV) stronger, and a height just over 7% lower, than those on graphite, against marks of 25% and 7%. It met our marks on 6 bond lengths in graphene's holes (1.2% off on average; 4 are EXAFS fits of N-doped carbon powders) and on adatoms' sites and magnetism (5 of 6 right, but not Co's site).", "known_errors": "The search can miss a lower path or minimum. A second one, with other random starts and twice the effort, moved 5 of 58 random cases' barriers by over 0.1 eV: one down by 0.4 eV (53%), and four up by 8 to 14%. Another learned potential led DFT to a barrier over 0.1 eV lower in 2 of 27 (by 4 to 5%), and to such a deeper minimum in 1 of 28 (by 7% of its binding). Cells about twice as large moved 10 barriers by 0.05 eV on average (1.5% of their mean, but 45% of the smallest), and their binding energies by up to 7%, though the cases that depend most on the k-mesh weren't among them. In 4 cases VASP, on the same structures, differed by up to 0.02 eV in the barrier (at most 8%) and up to 0.13 eV in the binding energy (29% of that one).", "definitions": "A minimum counts if the guest has pulled none of the sheet's atoms from its place and lies within 3.3 Å of the defect's axis, or else only where no other was found. A landing is the lowest such one that an atom dropped from that side relaxed into, which can lie within the sheet, or at which the proposed paths stopped at over 2.2 Å from the middle on that side, if the way from there has the same top. A barrier is the path's top over that landing, so it leaves out the energy to get away again afterwards. The binding energy is the free atom's and the empty sheet's, less that of the deepest minimum that counts, which needn't lie on the path. A height is over the sheet's middle plane, as that lies about the atom. The solid metal is bcc Mo.", "doubts": ["Some of these results are doubtful; see the notes after them."], "empty_sheet": {"cell": "Mo27Se53", "unstrained_lattice_constant_A": 3.304, "faces_are_alike": false, "widest_straight_channel_radius_to_the_nuclei_A": 1.83, "cell_moment_muB": {"r²SCAN+rVV10": 0.0, "HSE06+rVV10": 0.0, "rev-vdW-DF2": 0.0, "RPBE": 0.0}, "highest_filled_and_lowest_empty_level_from_the_upper_vacuum_eV": {"r²SCAN+rVV10": [-5.6, -4.42], "HSE06+rVV10": [-5.84, -4.23]}, "about": "This is the lowest form that was found from starts near the plain cut. One whose atoms have hopped to other sites could be lower.", "largest_move_as_the_opening_relaxed_A": 0.16}, "free_atom_moment_muB": {"r²SCAN+rVV10": 6.0, "HSE06+rVV10": 6.0, "rev-vdW-DF2": 6.0, "RPBE": 6.0}, "outcome": "On the way from below the atom meets a trap, out of which it has to climb about 2.9 eV in r²SCAN+rVV10, more than the barrier from that side. A negative barrier means that those single points put the top's structure under the landing's, so that they show no barrier at that structure. In r²SCAN+rVV10 the cell's moment is 2 μB at the upper landing and 4 at the top, so the barrier assumes that the spin changes freely on the way.", "energies": {"barrier_from_above_eV": {"r²SCAN+rVV10": 2.93, "HSE06+rVV10": 3.15, "rev-vdW-DF2": 2.89, "RPBE": 2.72}, "barrier_from_below_eV": {"r²SCAN+rVV10": 0.47, "HSE06+rVV10": 0.81, "rev-vdW-DF2": -0.02, "RPBE": 0.2}, "binding_energy_eV": {"r²SCAN+rVV10": 3.76, "HSE06+rVV10": 3.96, "rev-vdW-DF2": 4.31, "RPBE": 3.22}, "top_over_the_free_atom_eV": {"r²SCAN+rVV10": -0.83, "HSE06+rVV10": -0.82, "rev-vdW-DF2": -1.42, "RPBE": -0.49}, "deepest_minimum_over_the_solid_metal_eV": {"r²SCAN+rVV10": 2.23}, "top_over_the_solid_metal_eV": {"r²SCAN+rVV10": 5.16}, "deepest_minimum_over_an_adatom_on_the_perfect_sheet_eV": {"r²SCAN+rVV10": -2.79, "HSE06+rVV10": -2.95, "rev-vdW-DF2": -3.2, "RPBE": -2.75}, "top_over_an_adatom_on_the_perfect_sheet_eV": {"r²SCAN+rVV10": 0.13, "HSE06+rVV10": 0.19, "rev-vdW-DF2": -0.31, "RPBE": -0.02}}, "agreement": {"barrier_from_above": "The 4 functionals span 0.43 eV (15% of r²SCAN+rVV10's value), and agree on the sign.", "binding_energy": "The 4 functionals span 1.09 eV (29% of r²SCAN+rVV10's value), and agree on the sign.", "top_over_the_free_atom": "The 4 functionals span 0.93 eV (112% of r²SCAN+rVV10's value), and agree on the sign."}, "rates": {"about": "log₁₀ of the passages a second of an atom at the upper landing, by Arrhenius's law with an assumed, and not calculated, attempt frequency of 10¹³ per second. It leaves out getting away on the far side, and the atom's leaving by easier ways.", "at_100_C": {"r²SCAN+rVV10": -26.6, "HSE06+rVV10": -29.5, "rev-vdW-DF2": -26.0, "RPBE": -23.7, "spread_in_decades": 5.8}, "at_400_C": {"r²SCAN+rVV10": -8.9, "HSE06+rVV10": -10.6, "rev-vdW-DF2": -8.6, "RPBE": -7.4, "spread_in_decades": 3.2}}, "landing_from_above": {"height_A": 1.9, "nearest_neighbours_A": {"Mo": [2.53, 2.67, 2.71]}, "guest_hirshfeld_moment_muB": 1.94, "guest_bader_charge_e": 0.49, "largest_move_of_a_sheet_atom_A": 0.09, "cell_moment_muB": {"r²SCAN+rVV10": 2.0, "HSE06+rVV10": 2.0, "rev-vdW-DF2": 2.0, "RPBE": 2.0}, "highest_filled_and_lowest_empty_level_from_the_upper_vacuum_eV": {"r²SCAN+rVV10": [-5.01, -4.4], "HSE06+rVV10": [-5.49, -4.11]}}, "landing_from_below": {"height_A": -3.26, "nearest_neighbours_A": {"Se": [2.57, 2.58, 2.6], "Mo": [3.2]}, "guest_hirshfeld_moment_muB": 4.07, "guest_bader_charge_e": 0.74, "largest_move_of_a_sheet_atom_A": 0.17, "cell_moment_muB": {"r²SCAN+rVV10": 6.0, "HSE06+rVV10": 6.0, "rev-vdW-DF2": 6.0, "RPBE": 6.0}, "highest_filled_and_lowest_empty_level_from_the_upper_vacuum_eV": {"r²SCAN+rVV10": [-4.98, -4.38], "HSE06+rVV10": [-5.44, -4.18]}}, "top_of_the_path": {"height_A": -2.65, "nearest_neighbours_A": {"Se": [2.36, 2.41, 2.43], "Mo": [2.72]}, "guest_hirshfeld_moment_muB": 2.54, "guest_bader_charge_e": 0.82, "sheet_bonds_opened": ["Mo–Se from 2.51 to 3.23 Å"], "largest_move_of_a_sheet_atom_A": 0.59, "cell_moment_muB": {"r²SCAN+rVV10": 2.0, "HSE06+rVV10": 4.0, "rev-vdW-DF2": 2.0, "RPBE": 2.0}, "highest_filled_and_lowest_empty_level_from_the_upper_vacuum_eV": {"r²SCAN+rVV10": [-4.98, -4.73], "HSE06+rVV10": [-5.27, -4.56]}, "energy_of_bending_the_sheet_alone_eV": 2.07}, "path": {"about": "From above to below, in r²SCAN+rVV10, without the finer mesh. Energies count from the landing from above, and the images' include the smearing's entropy.", "steps": [{"minimum_eV": 0.0, "height_A": 1.9, "nearest_neighbours_A": {"Mo": [2.53, 2.67, 2.71]}}, {"hop": "climbed", "top_eV": 2.92, "images_height_A": [1.9, 0.94, 0.04, -0.18, -1.62, -1.8, -1.56, -1.15, -0.08], "images_eV": [0.0, 0.55, 1.74, 2.92, 1.8, 2.07, 1.89, 1.46, 0.0], "images_cell_moment_muB": [2.0, 0.0, 0.0, 0.0, 2.0, 0.0, 0.0, 0.0, 2.0], "its_dips_relaxed": [{"minimum_eV": 1.54, "height_A": -1.9, "nearest_neighbours_A": {"Se": [2.27, 2.58, 2.58], "Mo": [2.55, 2.55, 3.09]}}]}, {"minimum_eV": 0.0, "height_A": -0.08, "nearest_neighbours_A": {"Se": [2.51, 2.53, 2.53, 2.55, 2.55], "Mo": [2.58, 3.16, 3.21]}}, {"hop": "climbed", "top_eV": 2.93, "images_height_A": [-0.08, -0.32, -0.53, -0.97, -1.41, -1.51, -1.95, -2.65, -3.26], "images_eV": [0.0, 0.26, 1.03, 1.66, 1.64, 1.71, 2.14, 2.93, 2.45], "images_cell_moment_muB": [2.0, 2.0, 0.0, 0.0, 0.0, 2.0, 2.0, 4.0, 6.0]}, {"minimum_eV": 2.45, "height_A": -3.26, "nearest_neighbours_A": {"Se": [2.57, 2.58, 2.6], "Mo": [3.2]}}], "crosses_this_far_from_the_axis_A": 1.6}, "structures": {"about": "Cartesian positions in Å, from r²SCAN+rVV10, of the guest and of 24 of the sheet's atoms about its way.", "cell": [[14.866, 8.583, 0.0], [-14.866, 8.583, 0.0], [0.0, 0.0, 17.0]], "empty": ["Mo 3.26 -1.88 -0.04", "Se 4.91 -2.83 1.65", "Mo 1.57 0.90 -0.10", "Se 3.19 0.00 1.62", "Se 3.29 0.02 -1.70", "Mo -1.57 0.90 -0.10", "Se 0.00 0.00 -1.81", "Se -1.60 2.76 1.62", "Se -1.66 2.84 -1.70", "Mo 0.00 3.77 -0.04", "Se 1.60 2.76 1.62", "Se 1.66 2.84 -1.70", "Mo -1.64 -4.75 0.00", "Se 0.00 -5.70 1.67", "Se 0.00 -5.73 -1.64", "Mo -3.26 -1.88 -0.04", "Se -1.59 -2.76 1.62", "Se -1.63 -2.86 -1.70", "Mo 1.64 -4.75 0.00", "Mo 0.00 -1.81 -0.10", "Se 1.59 -2.76 1.62", "Se 1.63 -2.86 -1.70", "Se -3.19 0.00 1.62", "Se -3.29 0.02 -1.70"], "landing_from_above": ["Mo 0.03 -0.19 1.75", "Mo 3.33 -1.90 -0.05", "Se 4.95 -2.85 1.65", "Mo 1.61 0.90 -0.12", "Se 3.22 -0.01 1.61", "Se 3.35 -0.01 -1.72", "Mo -1.61 0.90 -0.12", "Se 0.00 0.01 -1.85", "Se -1.60 2.75 1.62", "Se -1.65 2.88 -1.70", "Mo -0.01 3.80 -0.02", "Se 1.58 2.74 1.62", "Se 1.65 2.88 -1.70", "Mo -1.64 -4.73 0.00", "Se 0.00 -5.68 1.67", "Se 0.00 -5.71 -1.64", "Mo -3.33 -1.90 -0.05", "Se -1.61 -2.71 1.60", "Se -1.70 -2.88 -1.73", "Mo 1.65 -4.74 0.00", "Mo 0.01 -1.84 -0.17", "Se 1.62 -2.73 1.60", "Se 1.71 -2.88 -1.73", "Se -3.22 0.00 1.61", "Se -3.34 -0.01 -1.72"], "landing_from_below": ["Mo 0.01 -1.94 -3.41", "Mo 3.30 -1.88 -0.05", "Se 4.91 -2.83 1.66", "Mo 1.60 0.98 -0.13", "Se 3.18 0.02 1.59", "Se 3.32 0.03 -1.71", "Mo -1.57 0.92 -0.10", "Se 0.01 0.09 -1.83", "Se -1.58 2.76 1.63", "Se -1.68 2.87 -1.69", "Mo 0.00 3.78 -0.03", "Se 1.60 2.78 1.63", "Se 1.68 2.90 -1.72", "Mo -1.65 -4.77 -0.03", "Se 0.00 -5.70 1.65", "Se 0.00 -5.75 -1.67", "Mo -3.30 -1.88 -0.06", "Se -1.59 -2.77 1.56", "Se -1.75 -2.93 -1.78", "Mo 1.64 -4.78 -0.03", "Mo -0.04 -1.89 -0.21", "Se 1.56 -2.76 1.54", "Se 1.75 -2.93 -1.77", "Se -3.18 0.00 1.61", "Se -3.31 0.03 -1.70"], "top_of_the_path": ["Mo 0.10 -2.05 -2.87", "Mo 3.35 -1.87 -0.14", "Se 4.89 -2.82 1.63", "Mo 1.63 0.85 -0.18", "Se 3.20 -0.03 1.56", "Se 3.38 0.05 -1.77", "Mo -1.63 0.83 -0.13", "Se -0.01 0.23 -2.03", "Se -1.60 2.70 1.60", "Se -1.70 2.87 -1.66", "Mo 0.00 3.76 -0.02", "Se 1.61 2.69 1.58", "Se 1.69 2.89 -1.69", "Mo -1.64 -4.77 -0.04", "Se 0.02 -5.66 1.62", "Se -0.01 -5.76 -1.69", "Mo -3.35 -1.86 -0.06", "Se -1.59 -2.73 1.52", "Se -1.88 -2.94 -1.82", "Mo 1.65 -4.77 -0.09", "Mo -0.15 -1.59 -0.20", "Se 1.51 -2.66 1.38", "Se 2.06 -3.06 -2.05", "Se -3.20 -0.01 1.63", "Se -3.38 0.04 -1.72"]}, "notes_on_the_results": {"doubts": ["The top is a crossing of two electronic states, and not a smooth saddle. Other functionals would put that crossing elsewhere, so their single points there are probably too low."]}, "run_times": ["relaxation with r²SCAN+rVV10 in our DFT code (3 atoms): 7 s on 8 vCPUs (AMD EPYC).", "starting structures, relaxed by the learned potential PET-MAD-S 1.6 (80 atoms): 46 s on 4 vCPUs (AMD EPYC).", "r²SCAN+rVV10 relaxations in our DFT code, with searches for lower electronic states, 24 runs (80 to 81 atoms): 147 to 1,374 s each on 16 vCPUs (AMD EPYC).", "a search for resting places and paths, by the learned potential PET-MAD-S 1.6 (81 atoms): 2,397 s on 8 vCPUs (AMD EPYC).", "r²SCAN+rVV10 climbing elastic band in our DFT code, with a search for lower electronic states at its top, 2 runs (81 atoms): 5,208 to 7,161 s each on 16 vCPUs (AMD EPYC).", "single points in our DFT code, with searches for lower electronic states, by r²SCAN+rVV10, rev-vdW-DF2, RPBE, 6 runs (1 to 81 atoms): 29 to 1,740 s each on 16 vCPUs (AMD EPYC, Intel Xeon, Intel Xeon 6975P-C).", "HSE06+rVV10 single point in our DFT code, started from r²SCAN+rVV10's, with searches for lower electronic states, 4 runs (1 to 81 atoms): 16 to 98 s each on one H200.", "single points in our DFT code, with searches for lower electronic states, by r²SCAN+rVV10 (80 atoms): 235 s on 16 vCPUs (AMD EPYC).", "HSE06+rVV10 single point in our DFT code, started from r²SCAN+rVV10's, with searches for lower electronic states (80 atoms): 50 s on one H100.", "r²SCAN+rVV10 relaxation of the solid metal in our DFT code (1 atoms): 9 s on 8 vCPUs (AMD EPYC)."]}